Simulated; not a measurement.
{"formula": "Na2ZnSiO4", "space_group": "Pc", "property": "electronic permittivity and Born charges", "method": {"name": "HSE06 perturbation theory, with the ions held, on the structure from r²SCAN", "program": "dft", "known_error": "In our tests of HSE06 on 19 crystals without moments, the electronic permittivity was typically 2% from the measured one, and at worst 35% too low."}, "notes": ["The indices and the reflectance, at normal incidence, hold well below the gap and above the vibrations, and the polarisability is by Clausius and Mossotti's relation. A single permittivity is a mean over directions, and the single index and the reflectance follow from the mean electronic permittivity. The principal indices are listed lowest first, and the birefringence is their spread.", "Tensors have x along a and y in the plane of a and b, and a Born tensor is that of the atom at its site's listed position, with a row for each direction of the field. An element's sites are numbered in the structure's order.", "The structure's stability wasn't tested in HSE06.", "The remaining notes are on the crystal's structure and ground state.", "The gap in r²SCAN is typically 20 to 30% too narrow, by our tests."], "values": {"electronic_permittivity": 2.54, "refractive_index": 1.59, "principal_refractive_indices": [1.584, 1.594, 1.6], "birefringence": 0.016, "reflectance_below_the_gap": 0.052, "electronic_polarisability_Å3_per_formula_unit": 8.06, "electronic_permittivity_tensor": [[2.54, 0, 0], [0, 2.56, 0], [0, 0, 2.51]], "born_charges_e": [{"site": "Na1", "mean": 1.04, "tensor": [[1.06, -0.01, 0.02], [0, 1.03, -0.01], [0, 0.02, 1.03]]}, {"site": "Na2", "mean": 1.08, "tensor": [[1.1, 0.01, -0.02], [0.01, 1.05, -0.02], [0, 0.01, 1.1]]}, {"site": "Zn", "mean": 2.0, "tensor": [[2.01, 0.05, -0.12], [-0.03, 2.06, 0.08], [0.11, -0.12, 1.94]]}, {"site": "Si", "mean": 2.9, "tensor": [[2.9, -0.11, 0.3], [0.07, 2.93, 0.29], [-0.31, -0.25, 2.87]]}, {"site": "O1", "mean": -1.75, "tensor": [[-1.98, 0.2, -0.57], [0.14, -1.38, 0.17], [-0.45, 0.31, -1.89]]}, {"site": "O2", "mean": -1.75, "tensor": [[-2.35, -0.12, 0.32], [-0.13, -1.29, 0.04], [0.43, 0.17, -1.6]]}, {"site": "O3", "mean": -1.76, "tensor": [[-1.37, 0.05, 0.13], [0.04, -2.04, -0.58], [0.19, -0.49, -1.87]]}, {"site": "O4", "mean": -1.77, "tensor": [[-1.36, 0.11, -0.06], [0.16, -2.36, -0.3], [0.02, -0.45, -1.58]]}]}, "structure": {"cell": {"a": 5.234, "b": 5.447, "c": 8.751, "beta": 126.93}, "sites": [["Na", "2a", 0, 0.1836, 0], ["Na", "2a", 0.2597, 0.3223, 0.7552], ["Zn", "2a", 0.496, 0.188, 0.5058], ["Si", "2a", 0.7392, 0.3128, 0.2532], ["O", "2a", 0.0711, 0.2092, 0.4471], ["O", "2a", 0.4563, 0.2896, 0.28], ["O", "2a", 0.6291, 0.1584, 0.0613], ["O", "2a", 0.7904, 0.3976, 0.7258]], "relaxed_in": "r²SCAN", "starting_structure": "a measured one from the Crystallography Open Database"}, "ground_state": {"method": "r²SCAN", "program": "dft", "energy_above_hull_meV_per_atom": 0, "magnetic_order": "none"}, "run_times": {"this_property": ["HSE06 single point (16 atoms, 18 k-points): 18 s on 16 vCPUs (Intel Xeon).", "HSE06 DFPT permittivity and Born charges with their ground state (16 atoms, 18 k-points, further k-points of its own for the field's response): 55 s on 16 vCPUs (AMD EPYC).", "Together these used 19 vCPU-minutes."]}}